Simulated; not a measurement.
{"formula": "Na2LiTlBr4", "space_group": "Cmcm", "property": "effective masses", "method": {"name": "r²SCAN+rVV10 without spin–orbit coupling or phonons, as the bare bands' conductivity masses, averaged over each edge's carriers at 300 K", "program": "The DFT code and BoltzTraP2 26.3.1"}, "notes": ["A carrier's mass is the harmonic mean over directions.", "The distance to the next band is the least at one k-point, among the states within 0.1 eV of the edge.", "Spin–orbit coupling on its heavy atoms can change the masses markedly.", "Coordinates of k are in the reciprocal axes of the conventional cell.", "The remaining notes are on the crystal's structure and ground state.", "Without spin–orbit coupling, the gap in r²SCAN+rVV10 of a halide of Tl or Pb is typically about 10% too narrow.", "With spin–orbit coupling a gap in r²SCAN+rVV10 is usually too narrow, so it needn't be nearer the real one than the gap without."], "caution": "Some of these results are doubtful; see the notes after them.", "values": {"electron_mass_mₑ": 1.2, "electron_masses_by_direction_mₑ": {"along a": 0.74, "along c": 1.1, "along b": 3.5}, "electron_density_of_states_mass_mₑ": 2.1, "effective_density_of_conduction_states_at_300_K_per_cm3": 7.4e+19, "conduction_bottom_at": "zone-boundary point k = (0.5, 0.5, 0)", "distance_to_the_next_conduction_band_eV": 0.0, "hole_mass_mₑ": 3.1, "hole_masses_by_direction_mₑ": {"along a": 2.0, "along c": 4.1, "along b": 4.3}, "hole_density_of_states_mass_mₑ": 5.8, "effective_density_of_valence_states_at_300_K_per_cm3": 3.5e+20, "valence_top_at": "near k = (0.23, 0.06, 0)", "distance_to_the_next_valence_band_eV": 0.0}, "structure": {"cell": {"a": 4.234, "b": 14.358, "c": 14.499}, "sites": [["Na", "8f", 0, 0.3723, 0.0503], ["Li", "4c", 0, 0.8429, 0.25], ["Tl", "4c", 0, 0.1173, 0.25], ["Br", "4a", 0, 0, 0], ["Br", "4c", 0, 0.4355, 0.25], ["Br", "8f", 0, 0.2623, 0.6163]], "relaxed_in": "r²SCAN+rVV10", "starting_structure": "a calculated one from the Alexandria database"}, "ground_state": {"method": "r²SCAN+rVV10", "program": "dft", "energy_above_hull_meV_per_atom": 26, "magnetic_order": "none"}, "notes_on_the_results": {"on_the_method": {"known_error": "We have no test on bands as narrow as its holes', whose masses depend strongly on the functional, and whose real carriers often hop as small polarons."}}, "run_times": {"this_property": ["r²SCAN+rVV10 single point with band energies, 6 runs (16 atoms, 24 k-points): from 7 s (bands at 40 k-points) to 21 s (bands at 320 k-points) on 16 vCPUs, summing to 95 s.", "r²SCAN+rVV10 single point with band energies (16 atoms, 24 k-points, bands at 1 k-point): 11 s on 4 vCPUs (Intel Xeon).", "BoltzTraP2, band interpolation and Boltzmann transport (16 atoms, 9 bands, 770 irreducible k-points): 23 s on 4 vCPUs (AMD EPYC).", "Together these used 28 vCPU-minutes."]}}